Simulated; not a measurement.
{"fragment": "Ru(dmbd)(CO)3", "formula": "RuC9H10O3", "covered_by": "CH3*, 10 in the cell, or 6.2 a nm²", "abbreviations": {"dmbd": "2,3-dimethylbutadiene, C6H10"}, "face": "RuAl(100)", "about": "Part of a network of reactions for the thermal atomic layer deposition of RuAl on itself. The slab was cut from the crystal at rev-vdW-DF2's lattice (a = 2.993 Å), and is 8.8 Å thick, with its lowest 57% of atoms held and Al outermost. In rev-vdW-DF2 it had the lowest surface energy of 8 endings of 5 low-index faces that aren't polar, each in its smallest cell, at chemical potentials midway between those of the film's equilibria with its two neighbouring solids. In rev-vdW-DF2's tests of this slab with Cl, CO and an adatom, a finer k-mesh than the energies' moved an energy of adsorption by up to 0.02 eV (0.9%), a wider cell (where the site was the same) by 0.02 eV (0.9%), and more held layers by 0.02 eV (1.2%), where the percentages are of those energies' mean size.", "method": "Plane-wave PAW DFT in our DFT code. rev-vdW-DF2 made the structures and vibrations, from starts that learned potentials proposed, and r²SCAN+rVV10, optB88-vdW and RPBE are single points on those structures. optB88-vdW is close kin to rev-vdW-DF2, so their agreement shows little. RPBE has no dispersion, so it binds large fragments too weakly, to the slab and to each other. A star marks what is adsorbed. Energies are electronic, with no zero-point energy unless they say so. PET-MAD ran with D3 dispersion. The slab is Al72Ru54, with its lowest 72 atoms held, in a cell of 1.61 nm² by 30 Å, with a dipole correction. Its k-mesh is 2×2 shifted for structures and 3×3 for energies, which are extrapolated from a Gaussian smearing of 0.2 eV. Each energy had a search for lower electronic states. rev-vdW-DF2's also tested for a magnet, and the other methods have spin only where it found one. In a bond or a structure the slab's atoms are marked (s) and the layer's (l), and z is from the slab's highest atom under the layer alone. Atoms count as bonded within 1.22 times the sum of their covalent radii plus 0.1 Å, and hollows of different stacking aren't told apart. Wavenumbers are with the slab held still, so by the reduced mass the stretch of a bond to one of its atoms is too low, by up to about half where that atom is much the lighter. The layer is held still too, so the stretch of a heavy atom's bond to one of its light atoms can be several times too low. The layer's copies are spectators, and whatever the equation names is added to them. Every structure has that same count, which stay whole on the slab but are arranged anew, and its energy is taken against the layer alone, as its own search arranged it, which needn't be the lowest way. What is added can squeeze the spectators into the rest of a small cell, which can cost more than on a wide face at this coverage. Only a metal atom that is added, bare or in a complex, may bond to spectators, and not if one of its ligands is their like. Any other bond to one counts as another species, and so as another step. Whether such a layer would form, or last at a process's temperature, isn't tested here.", "the_layer_alone_in_rev-vdW-DF2": {"copies_by_their_bonds": {"C to 1 Al": 10}}, "known_errors": ["Against 9 binding energies of H, O and small molecules on Ru, Rh and Ir, derived from measurements, the mean absolute error was 0.33 eV (29% of the mean size) in rev-vdW-DF2, 0.49 (43%) in r²SCAN+rVV10, 0.33 (29%) in optB88-vdW and 0.29 (25%) in RPBE. In rev-vdW-DF2, all of them were too strong. RPBE's error is mostly that of NH₃ and two alkanes, which it binds too weakly or not at all. In rev-vdW-DF2, 7 differences between them of over 0.2 eV (0.61 on average) were 25% off, and 100% had the right sign. So rev-vdW-DF2 missed our pass mark (0.2 eV and 25%, with differences under 50% off and 85% right in sign). Trends between faces are barely tested. No measured case had a halogen, a precursor or a large ligand, or was on Mo or a compound.", "In all 26 whole reactions that were checked against tabulated enthalpies (of metal halides, carbonyls and RuO₄), all four methods put the way from the gaseous precursor to the film too far uphill, by a mean 1.6 to 1.9 eV a molecule (47% to 57% of the mean size). Their spread doesn't show this error, and how it's shared among the steps is unknown.", "That check is of clean faces. Among spectators only two values were checked, water's binding among O on Ru and CO's barrier to burning among O on Rh (with 0.44 of a layer, against the measured 0.5), and the mean absolute error was 0.18 eV (20% of the mean size) in rev-vdW-DF2, 0.33 (37%) in r²SCAN+rVV10, 0.18 (21%) in optB88-vdW and 0.27 (30%) in RPBE. These are too few for a pass.", "A lower arrangement may exist. A fragment that is no step's reactant has seldom had such a start.", "Of 161 random states and tops on covered faces, a search twice as long from another seed found one lower by over 0.1 eV for 29 (18%), by 1.12 eV at most, and only a higher one for 25. It found one for 1 of the 2 that had none.", "In 14 random cases with no spin in the narrower cells, VASP's r²SCAN+rVV10 gave the saddles' heights over their two ends within 0.008 eV of this program's on average (1.0% of their mean size), and 0.04 eV at worst."], "search": "The learned potential PET-MAD relaxed 56 starts, and then 48 changes to the lowest. The starts brought the free molecule down onto the layer or into a hole in it, or took its poses from the clean face, so a lower form may lie behind a barrier. One more had DFT's state on the clean face, held while the spectators settled. Another learned potential relaxed the lowest again. DFT relaxed 6 of the proposed structures.", "reaction": "Ru(dmbd)(CO)3(g) → Ru(dmbd)(CO)3*", "its_energy_eV": {"covered": {"rev-vdW-DF2": -0.64, "r²SCAN+rVV10": -0.84, "optB88-vdW": -0.87, "RPBE": 0.53, "range": "1.40 eV, 194% of their mean size (0.23 eV without RPBE)", "signs": "differ, but only by RPBE's"}, "clean": {"rev-vdW-DF2": -1.4, "r²SCAN+rVV10": -1.39, "optB88-vdW": -1.59, "RPBE": 0.14}}, "rise_from_the_clean_face_eV": {"rev-vdW-DF2": 0.76, "r²SCAN+rVV10": 0.54, "optB88-vdW": 0.72, "RPBE": 0.39, "range": "0.37 eV, 61% of their mean size (0.22 eV without RPBE)", "signs": "agree"}, "in_rev-vdW-DF2": {"bonded": "O to 1 Al", "bonded_on_the_clean_face": "Ru to 1 Al; C to 1 Al; O to 1 Al (×2)", "bonds_to_the_slab_Å": {"O23–Al(s)": [2.03]}, "own_bonds_Å": {"Ru1–C2": 2.21, "Ru1–C5": 2.24, "C2–C5": 1.44, "C5–C6": 1.5, "Ru1–C10": 2.24, "C5–C10": 1.43, "Ru1–C11": 2.22, "C10–C11": 1.44, "C10–C14": 1.5, "Ru1–C18": 1.93, "C18–O19": 1.15, "Ru1–C20": 1.93, "C20–O21": 1.15, "Ru1–C22": 1.87, "C22–O23": 1.18}, "bader_charge_e": -0.09, "bader_charges_e": {"Ru1": 0.84, "C2": -0.15, "C5": -0.08, "C6": 0.04, "C10": -0.07, "C11": -0.16, "C14": 0.04, "C18": 0.94, "O19": -1.11, "C20": 0.94, "O21": -1.11, "C22": 0.84, "O23": -1.31}, "work_function_eV": {"the_layer_alone": 5.01, "with_it": 3.91}, "wavenumbers_cm-1": "21 24 31 50 53 60 63 74 88 91 130 136 160 172 193 197 319 343 374 379 418 429 435 437 459 460 483 499 515 517 549 559 608 714 778 805 904 923 938 975 979 992 1017 1020 1172 1253 1321 1366 1371 1403 1429 1431 1447 1453 1464 1471 1829 1988 2038 2941 2942 3004 3006 3032 3035 3039 3041 3112 3114", "to_the_nearest_spectators_Å": ["H13–H(l) 2.30", "H12–H(l) 2.52", "C22–H(l) 2.69"], "structure_Å": "Ru1 0.00 0.00 4.76; C2 1.83 1.17 5.18; H3 2.61 0.83 4.50; H4 1.76 2.26 5.26; C5 1.51 0.41 6.36; C6 1.26 1.09 7.68; H7 0.49 0.59 8.28; H8 2.20 1.09 8.27; H9 0.97 2.13 7.53; C10 1.40 -1.01 6.19; C11 1.63 -1.50 4.85; H12 1.38 -2.55 4.66; H13 2.47 -1.13 4.26; C14 1.03 -1.95 7.30; H15 0.59 -2.87 6.90; H16 1.94 -2.23 7.86; H17 0.32 -1.51 8.01; C18 -1.39 -1.33 4.97; O19 -2.19 -2.14 5.10; C20 -1.16 1.46 5.29; O21 -1.81 2.35 5.61; C22 -0.06 0.21 2.90; O23 -0.09 0.31 1.73; Al(s) -0.08 0.50 -0.29; H(l) 3.16 -0.26 2.25; H(l) 0.77 -2.75 2.22; H(l) 1.93 1.96 2.45"}, "run_times": ["a search for a fragment's layers with the learned potential PET-MAD (214 atoms): 13,337 s on 16 vCPUs (Intel Xeon).", "anneals by molecular dynamics, and relaxations with a learned potential, and not DFT (166 atoms): 128 s on one shared H100.", "relaxations with a learned potential, and not DFT, 2 runs (166 to 189 atoms): 1 to 2 s each on one shared H100.", "rev-vdW-DF2 relaxation of a slab in our DFT code, 10 runs (166 to 189 atoms): 156 to 895 s each on 16 vCPUs (AMD EPYC, Intel Xeon).", "rev-vdW-DF2 single point on a slab in our DFT code, with a search for lower electronic states, 4 runs (166 to 189 atoms): 47 to 660 s each on 16 vCPUs (AMD EPYC, Intel Xeon).", "a search for a fragment's poses with the learned potential PET-MAD (149 atoms): 1,416 s on 16 vCPUs (AMD EPYC).", "a search for a fragment's poses among spectators with the learned potential PET-MAD (189 atoms): 1,583 s on 16 vCPUs (AMD EPYC).", "a search for spectators' places around a held fragment with the learned potential PET-MAD (189 atoms): 281 s on 16 vCPUs (AMD EPYC).", "r²SCAN+rVV10 single point on a slab in our DFT code, with a search for lower electronic states, 2 runs (166 to 189 atoms): 341 to 356 s each on 16 vCPUs (AMD EPYC, Intel Xeon).", "optB88-vdW single point on a slab in our DFT code, with a search for lower electronic states, 2 runs (166 to 189 atoms): 135 to 175 s each on 16 vCPUs (Intel Xeon).", "RPBE single point on a slab in our DFT code, with a search for lower electronic states, 2 runs (166 to 189 atoms): 164 to 178 s each on 16 vCPUs (Intel Xeon).", "rev-vdW-DF2 force constants of an adsorbate by finite differences in our DFT code, 4 runs (189 atoms): 1,016 to 2,432 s each on 16 vCPUs (AMD EPYC)."]}